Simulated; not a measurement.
{"material": "amorphous SiO₂/largely crystalline HfO₂ with an oxide layer of 50% Li and 50% Sn, at 3.6×10¹⁴ cations/cm²", "family": "thinner and thicker dipole layers between amorphous silica and largely crystalline hafnia", "design": {"dopant": "Sn", "codopant": "Li", "share": 50, "cations": 4}, "added_cations_1e14_per_cm2": {"Li": 1.81, "Sn": 1.81}, "method": "Learned potentials made this structure. NEP89 quenched the two films, and PET-MAD relaxed them, and then, with every mass set to 25 u, melted the middle of the stack at 5000 K, held it at 3200 K for 4.5 ps, cooled it to 1400 K in 9 ps and then to 100 K, and relaxed it. r²SCAN at 500 eV (PAW, Γ point, dipole correction) then relaxed it for up to 12 steps, towards 0.12 eV/Å. Atoms tagged 0 stayed where the potentials put them, and those tagged 2 moved as one body. The undoped stacks' and crystalline oxides' values were calculated beforehand in the DFT code, with the same PAW files. A threshold shift is the vacuum step of a blank, which is the same stack with a layer of HfO₂, less this stack's. The blank's layer has as many cations as this one. What HSE06 adds to the blank is taken from a blank with eight. No cell was tested for whether bonds still join the silica to the hafnia.", "check_against_measurements": "At this dose the method failed its check. With La, Al and Y, mean shifts from the blank were 0.165 V off, where predicting no shift gives 0.166, though the three came out in the measured order. From the stack with no layer, which wasn't the check's zero, they were 0.05 V off. The measured values were interpolated or scaled from other doses, and the other elements and quantities are unchecked at this one. No measured shift was compared for Li. No measured shift was compared for Sn.", "limits": "There is no silicon channel, gate metal or fixed charge, and the layer was put at the interface by hand. The potentials have no explicit long-range electrostatics. PET-MAD's energies favour large dipoles more than r²SCAN's do, so it probably exaggerates differences between layers. The slab's free faces can set its gap. The melt's height is fixed by an assumed volume for each oxide, which the added thickness mostly repeats.", "note": "This is one small glass. Its step scatters from glass to glass by 0.6 to 1.2 V, depending on the layer, so only the mean of many is a prediction. A state's shares are as the DFT code divides it among the atoms, and another division would give other shares.", "zero_of_the_shifts": "The blank only adds HfO₂ to HfO₂, which should shift nothing, yet its vacuum step lies 0.21 ± 0.05 V from that of the stack with no layer, for an unknown cause. So the zero of these shifts is unsure by about that much, and those from the blank were mostly more negative than the measured ones.", "threshold_shift_of_all_cells_V": {"mean": -0.306, "standard_error": 0.077, "cells": 124, "mean_from_the_stack_with_no_layer": -0.094}, "r2SCAN": {"vacuum_step_hafnia_less_silica_eV": -1.846, "slab_gap_eV": 3.483, "highest_filled_state_shares": {"O": 0.94, "Si": 0.0, "Hf": 0.05, "Sn": 0.01, "Li": 0.0}, "lowest_empty_state_shares": {"O": 0.58, "Si": 0.0, "Hf": 0.14, "Sn": 0.27, "Li": 0.0}, "threshold_shift_V": -0.048, "largest_force_left_eV_per_angstrom": 0.113, "dopants": {"Li": {"effective_coordination_number": 4.28, "oxygen_bond_angstrom": 2.155, "share_of_its_oxygens_on_Si": 0.78, "share_of_its_oxygens_on_Hf": 0.56}, "Sn": {"effective_coordination_number": 4.77, "oxygen_bond_angstrom": 2.015, "share_of_its_oxygens_on_Si": 0.4, "share_of_its_oxygens_on_Hf": 0.7}}, "Si_O_Si_bridges": 41, "oxygens_on_one_Si": 14, "O_O_bonds": 0}, "structure_from_the_learned_potentials": {"cell_angstrom": [10.5, 10.5, 27.0], "elements": "O O O Si O Si O Si O O O Si Si O Si O Si O O Si O O O Si Si O O O Si Si O Si O Si O Si O Si O Si O O Si O Si O O O O Si O O O O O O O O O O Si O Si O Si O O O O O Si O O O O O Hf O Hf Hf Hf Hf O O O O Hf O O Hf O O Hf O O Hf O O Hf O O O Hf O O O O Hf O Hf Hf O O O Hf O Hf O Hf O Hf O O Hf O O O O O O O O O O Hf Hf O Hf O Hf O O Hf O Sn O O Li O Li O O Sn", "tags": "000101100101110000010110110111000110101010011011010010101100001101010001111121112211212122222212221121112121221222111212111222212112112122122112111111111", "positions_angstrom": [[5.747, 2.725, 7.462], [1.735, 3.892, 5.493], [0.318, 4.396, 7.64], [6.188, 3.065, 8.986], [6.294, 5.914, 7.322], [3.53, 3.89, 10.497], [2.268, 3.862, 9.481], [0.259, 4.372, 6.012], [9.318, 0.576, 5.232], [8.665, 4.35, 11.765], [5.131, 6.697, 5.226], [9.979, 8.118, 11.167], [1.091, 4.845, 8.99], [1.64, 0.793, 11.394], [8.843, 1.992, 5.892], [10.344, 5.91, 5.609], [7.461, 5.685, 8.424], [9.013, 8.357, 5.872], [1.593, 8.544, 7.596], [7.143, 7.296, 11.193], [6.5, 4.325, 5.271], [5.737, 9.163, 9.469], [10.334, 9.505, 11.916], [5.953, 2.95, 5.873], [1.729, 7.846, 9.033], [4.419, 6.587, 13.513], [3.918, 0.04, 8.458], [10.444, 4.894, 10.114], [10.121, 5.102, 11.691], [4.303, 8.967, 8.788], [9.634, 3.344, 5.402], [9.035, 6.769, 6.074], [1.346, 0.962, 8.264], [3.006, 1.245, 12.176], [7.496, 0.21, 12.148], [6.416, 5.857, 5.693], [0.393, 8.158, 9.849], [2.049, 9.017, 6.113], [6.596, 1.791, 9.913], [10.226, 0.905, 8.295], [6.987, 6.362, 9.859], [4.352, 7.884, 7.565], [3.193, 3.701, 6.221], [1.806, 6.269, 8.783], [4.074, 5.082, 12.952], [0.735, 9.336, 5.256], [3.082, 8.408, 9.734], [3.46, 5.216, 11.438], [9.304, 1.963, 7.461], [8.338, 1.082, 13.214], [8.743, 6.346, 7.646], [9.842, 10.011, 7.568], [0.681, 4.434, 12.673], [4.4, 3.028, 5.308], [8.42, 8.205, 10.792], [3.531, 5.275, 6.702], [4.928, 3.837, 9.665], [4.262, 0.3, 11.766], [7.236, 1.981, 5.557], [2.794, 10.474, 6.221], [9.833, 9.723, 5.968], [7.792, 6.409, 5.118], [0.066, 0.53, 11.396], [9.722, 1.497, 12.388], [3.943, 6.858, 6.329], [9.885, 0.926, 9.907], [7.516, 4.09, 8.741], [10.177, 6.728, 11.982], [2.828, 7.73, 5.515], [3.059, 2.506, 7.344], [2.815, 0.906, 7.573], [6.065, 8.334, 11.881], [5.634, 9.47, 14.383], [2.973, 4.634, 14.08], [7.553, 2.432, 13.524], [9.159, 8.392, 18.155], [0.499, 5.673, 21.451], [5.418, 4.207, 12.802], [0.447, 7.269, 17.262], [0.99, 4.438, 14.633], [2.25, 8.337, 20.347], [7.498, 5.674, 21.451], [9.439, 4.598, 14.73], [2.248, 2.315, 17.887], [7.499, 6.926, 19.868], [4.513, 2.646, 15.554], [9.248, 8.337, 20.35], [5.838, 2.805, 18.236], [7.496, 4.202, 20.064], [5.745, 3.086, 20.354], [0.497, 9.452, 20.064], [9.247, 4.526, 21.879], [7.5, 0.421, 21.458], [7.496, 1.675, 19.876], [1.274, 5.998, 15.914], [0.498, 0.42, 21.458], [5.753, 9.774, 21.879], [2.248, 4.524, 21.881], [5.985, 10.492, 10.952], [0.942, 2.672, 15.675], [7.501, 9.455, 20.06], [5.698, 8.104, 18.177], [3.988, 6.916, 17.769], [6.94, 10.425, 17.034], [5.743, 1.718, 21.83], [3.958, 5.118, 17.098], [2.246, 6.966, 21.819], [5.491, 3.95, 16.595], [5.748, 6.969, 21.821], [3.997, 5.673, 21.45], [8.449, 4.5, 16.393], [3.995, 4.2, 20.061], [9.246, 9.772, 21.882], [9.25, 1.716, 21.83], [2.91, 1.674, 15.716], [6.787, 5.073, 15.085], [6.022, 7.618, 13.91], [2.245, 1.714, 21.832], [8.852, 9.607, 16.122], [5.745, 4.528, 21.876], [5.268, 9.488, 16.281], [7.364, 2.812, 16.227], [0.052, 8.649, 15.954], [2.246, 3.083, 20.356], [0.498, 6.925, 19.866], [3.998, 6.926, 19.866], [2.25, 9.771, 21.877], [7.429, 8.024, 15.861], [9.25, 6.967, 21.823], [2.725, 1.301, 13.765], [6.818, 5.35, 17.522], [0.498, 1.673, 19.874], [9.439, 0.686, 17.337], [7.305, 6.453, 12.642], [9.246, 3.085, 20.355], [7.559, 7.161, 17.751], [3.995, 1.674, 19.874], [5.751, 8.337, 20.347], [9.325, 6.014, 17.363], [4.0, 0.421, 21.457], [4.003, 9.453, 20.063], [9.222, 3.155, 18.091], [7.502, 1.652, 17.789], [0.498, 4.2, 20.064], [0.366, 2.031, 17.651], [2.245, 7.826, 18.108], [3.387, 2.668, 11.521], [3.206, 6.332, 15.077], [4.477, 7.632, 15.958], [8.519, 2.593, 10.667], [3.645, 0.018, 16.458], [8.697, 0.174, 14.507], [7.339, 4.372, 13.271]]}, "structure_after_r2SCAN": {"cell_angstrom": [10.5, 10.5, 27.0], "elements": "O O O Si O Si O Si O O O Si Si O Si O Si O O Si O O O Si Si O O O Si Si O Si O Si O Si O Si O Si O O Si O Si O O O O Si O O O O O O O O O O Si O Si O Si O O O O O Si O O O O O Hf O Hf Hf Hf Hf O O O O Hf O O Hf O O Hf O O Hf O O Hf O O O Hf O O O O Hf O Hf Hf O O O Hf O Hf O Hf O Hf O O Hf O O O O O O O O O O Hf Hf O Hf O Hf O O Hf O Sn O O Li O Li O O Sn", "tags": "000101100101110000010110110111000110101010011011010010101100001101010001111121112211212122222212221121112121221222111212111222212112112122122112111111111", "positions_angstrom": [[5.747, 2.725, 7.462], [1.735, 3.892, 5.493], [0.318, 4.396, 7.64], [6.161, 3.106, 8.967], [6.294, 5.914, 7.322], [3.528, 3.999, 10.431], [2.229, 3.897, 9.47], [0.259, 4.372, 6.012], [9.318, 0.576, 5.232], [8.709, 4.525, 11.659], [5.131, 6.697, 5.226], [10.033, 8.252, 11.144], [1.104, 4.92, 8.946], [1.679, 0.903, 11.347], [8.843, 1.992, 5.892], [10.344, 5.91, 5.609], [7.461, 5.685, 8.424], [9.013, 8.357, 5.872], [1.593, 8.544, 7.596], [7.204, 7.444, 11.083], [6.5, 4.325, 5.271], [5.809, 9.238, 9.391], [10.338, 9.647, 11.902], [5.953, 2.95, 5.873], [1.806, 7.878, 9.035], [4.479, 6.852, 13.298], [3.918, 0.04, 8.458], [10.44, 5.111, 10.028], [10.159, 5.272, 11.61], [4.358, 8.986, 8.768], [9.634, 3.344, 5.402], [9.035, 6.769, 6.074], [1.346, 0.962, 8.264], [3.054, 1.367, 12.101], [7.581, 0.379, 12.038], [6.416, 5.857, 5.693], [0.513, 8.239, 9.888], [2.049, 9.017, 6.113], [6.574, 1.852, 9.892], [10.226, 0.905, 8.295], [7.011, 6.425, 9.826], [4.352, 7.884, 7.565], [3.193, 3.701, 6.221], [1.876, 6.307, 8.731], [4.135, 5.338, 12.783], [0.735, 9.336, 5.256], [3.166, 8.412, 9.736], [3.474, 5.376, 11.292], [9.304, 1.963, 7.461], [8.374, 1.326, 13.065], [8.743, 6.346, 7.646], [9.842, 10.011, 7.568], [0.768, 4.568, 12.511], [4.4, 3.028, 5.308], [8.502, 8.308, 10.657], [3.531, 5.275, 6.702], [4.914, 3.932, 9.586], [4.291, 0.404, 11.69], [7.236, 1.981, 5.557], [2.794, 10.474, 6.221], [9.833, 9.723, 5.968], [7.792, 6.409, 5.118], [0.1, 0.664, 11.364], [9.787, 1.715, 12.29], [3.943, 6.858, 6.329], [9.888, 0.98, 9.887], [7.516, 4.09, 8.741], [10.203, 6.878, 11.996], [2.828, 7.73, 5.515], [3.059, 2.506, 7.344], [2.815, 0.906, 7.573], [6.153, 8.507, 11.767], [5.801, 9.734, 14.156], [3.047, 4.915, 13.937], [7.545, 2.657, 13.342], [9.303, 8.792, 17.932], [0.654, 6.112, 21.208], [5.47, 4.455, 12.65], [0.6, 7.636, 17.043], [1.08, 4.733, 14.449], [2.404, 8.776, 20.103], [7.652, 6.112, 21.208], [9.52, 4.93, 14.53], [2.396, 2.699, 17.68], [7.654, 7.364, 19.624], [4.626, 2.994, 15.379], [9.403, 8.775, 20.106], [5.989, 3.213, 18.012], [7.651, 4.64, 19.82], [5.9, 3.525, 20.11], [0.652, 9.891, 19.82], [9.401, 4.964, 21.635], [7.654, 0.86, 21.214], [7.651, 2.114, 19.632], [1.367, 6.345, 15.695], [0.653, 0.859, 21.214], [5.907, 10.213, 21.635], [2.403, 4.962, 21.637], [6.024, 10.565, 10.907], [1.07, 2.984, 15.49], [7.655, 9.893, 19.816], [5.842, 8.518, 17.936], [4.137, 7.308, 17.532], [7.091, 10.819, 16.822], [5.898, 2.156, 21.586], [4.066, 5.49, 16.936], [2.401, 7.404, 21.575], [5.587, 4.336, 16.383], [5.902, 7.407, 21.578], [4.151, 6.112, 21.206], [8.558, 4.898, 16.202], [4.149, 4.639, 19.818], [9.401, 10.211, 21.638], [9.404, 2.154, 21.586], [3.06, 1.971, 15.58], [6.84, 5.456, 14.888], [6.106, 7.819, 13.824], [2.4, 2.152, 21.588], [9.026, 9.956, 15.979], [5.9, 4.966, 21.632], [5.474, 9.835, 16.049], [7.483, 3.211, 16.002], [0.236, 9.029, 15.753], [2.4, 3.522, 20.112], [0.652, 7.364, 19.622], [4.153, 7.365, 19.622], [2.405, 10.21, 21.633], [7.582, 8.394, 15.677], [9.405, 7.405, 21.58], [2.802, 1.455, 13.691], [6.934, 5.749, 17.301], [0.652, 2.112, 19.63], [9.594, 1.071, 17.165], [7.384, 6.653, 12.546], [9.401, 3.524, 20.111], [7.699, 7.54, 17.544], [4.15, 2.113, 19.63], [5.905, 8.776, 20.103], [9.454, 6.404, 17.166], [4.155, 0.859, 21.213], [4.157, 9.892, 19.819], [9.367, 3.566, 17.847], [7.643, 2.047, 17.551], [0.653, 4.639, 19.82], [0.507, 2.426, 17.444], [2.404, 8.222, 17.852], [3.437, 2.802, 11.484], [3.236, 6.728, 14.814], [4.695, 7.932, 15.705], [8.553, 2.804, 10.499], [3.842, 0.336, 16.307], [8.785, 0.506, 14.389], [7.381, 4.601, 13.133]]}, "run_times": ["melt and quench of 2 cells with the learned potential PET-MAD, 64 runs (153 atoms): 2,410 to 6,810 s each on 4 vCPUs (AMD EPYC, Intel Xeon).", "r²SCAN relaxation, 128 runs (153 atoms): 100 to 807 s each on 16 vCPUs (AMD EPYC, Intel Xeon).", "HSE06 single point, 4 runs (153 atoms): 536 to 932 s each on 16 vCPUs (AMD EPYC, Intel Xeon)."]}